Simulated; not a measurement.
{"formula": "Mg2Al3", "space_group": "R-3m", "property": "Bader charges", "method": {"name": "r²SCAN, with Bader's analysis of the density", "program": "our DFT code", "known_error": "In our tests on over 100 crystals, our DFT code's and VASP's mean charges of an element differed by 0.01 e in the median, and by about 0.3 e at most, in perchlorates, where our DFT code's match a calculation with all the electrons."}, "notes": ["Sites are numbered by element in the order of the structure's list, and are given only where an element's atoms differ by 0.05 e or more.", "A Bader charge is not an oxidation state: in a salt it's usually smaller, and in an alloy it also counts how the atoms share the space.", "Our own script averages the atoms' charges, and gives any maximum of the density on a bond between two like atoms of a non-metal or metalloid to those atoms.", "Electrons between the atoms, as in an electride, count as an atom's unless the density has a maximum there."], "caution": "Some of these results are doubtful; see the notes after them.", "values": {"mean_charges_e": {"Mg": null, "Al": -0.64}, "charges_of_unlike_sites_e": {"Al1": 0.0, "Al2": -0.95}, "mean_basin_volumes_Å3": {"Mg": 10.1, "Al": 23.0}, "electrons_outside_the_atoms_per_formula_unit": null}, "structure": {"cell": {"a": 2.972, "c": 36.139}, "sites": [["Mg", "6c", 0, 0, 0.2039], ["Al", "3a", 0, 0, 0], ["Al", "6c", 0, 0, 0.3951]], "relaxed_in": "r²SCAN", "starting_structure": "a calculated one from the Alexandria database"}, "ground_state": {"method": "r²SCAN", "program": "our DFT code", "energy_above_hull_meV_per_atom": 68, "magnetic_order": "none"}, "notes_on_the_results": {"notes": ["The density has maxima away from the nuclei, whose 0.32 electrons per formula unit belong to no atom.", "Some are so faint that a small change of the density could remove them. Mg has +1.11 e with them and about +0.95 without, so its charge is not settled.", "The basins leave out 3% of the cell, where the density is under 0.001 electrons per bohr³ or belongs to no atom."]}, "run_times": {"this_property": ["Our DFT code, r²SCAN single point with Bader charges (5 atoms, 1,323 k-points): 16 s on 4 vCPUs (AMD EPYC)."]}}